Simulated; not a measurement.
{"material": "amorphous Hf₆₈Lu₃₂ oxynitride with 50% N", "nominal_atomic_percent": {"Hf": 27.51, "Lu": 12.94, "N": 29.77, "O": 29.77}, "how_its_cells_were_made": "The learned potential PET-MAD-S 1.6 cooled 6 melts of about 100 atoms (starting temperature 4300 to 4500 K) at 96 to 890 K/ps, with its pressure corrected to DFT's, to 45% of their starting temperature, and then to 300 K in a few ps. VASP, in r²SCAN+rVV10 without spin, then relaxed each glass's atoms and volume at 0 K. Springs kept the hot anions from pairing. So fast a quench leaves more disorder than a real glass has, and the composition may really crystallise or unmix.", "cell": "Number 6 of 6. One cell's values scatter about the glass's.", "atoms_in_the_cell": {"Hf": 28, "Lu": 13, "N": 31, "O": 29}, "structure": {"method": "A learned potential's quench, last relaxed in r²SCAN+rVV10 by our DFT code.", "cubic_cell_side_angstrom": 11.234, "positions_angstrom": {"Hf": [[10.3, 9.2, 2.75], [7.82, 6.24, 3.35], [7.7, 2.96, 4.14], [2.13, 9.06, 2.84], [5.35, 0.8, 3.36], [10.69, 3.74, 4.14], [5.98, 11.07, 6.23], [5.0, 6.59, 2.04], [4.7, 9.63, 0.88], [0.0, 2.73, 1.32], [8.94, 1.02, 7.13], [3.8, 2.54, 9.46], [0.27, 4.72, 9.61], [8.46, 6.98, 8.39], [2.71, 3.83, 3.01], [6.44, 9.1, 3.71], [5.73, 3.32, 1.2], [1.88, 8.05, 11.15], [3.3, 10.08, 8.99], [10.42, 0.71, 4.25], [11.15, 6.09, 1.43], [8.22, 5.04, 0.25], [8.03, 8.29, 0.89], [3.73, 6.12, 8.09], [9.13, 8.82, 5.75], [6.21, 6.26, 5.98], [0.65, 1.43, 9.05], [9.56, 4.18, 7.16]], "Lu": [[3.53, 8.96, 5.94], [2.23, 0.92, 3.66], [6.24, 0.57, 9.67], [4.91, 3.32, 5.49], [9.23, 2.17, 10.15], [9.79, 9.82, 9.75], [0.5, 7.6, 7.99], [5.82, 7.9, 9.79], [1.49, 4.03, 6.56], [8.14, 0.44, 1.67], [2.47, 0.86, 0.41], [6.54, 4.09, 8.69], [3.08, 5.2, 10.99]], "N": [[4.0, 2.27, 3.65], [1.82, 5.58, 8.03], [11.23, 3.17, 8.16], [2.62, 0.81, 9.1], [5.79, 7.13, 3.85], [6.36, 1.55, 5.14], [3.59, 7.29, 9.84], [6.0, 7.91, 0.77], [9.31, 2.53, 5.57], [0.62, 8.08, 1.75], [3.99, 4.72, 1.67], [9.88, 2.15, 2.76], [10.15, 0.48, 8.64], [9.71, 8.48, 7.66], [10.15, 5.77, 8.54], [6.78, 2.09, 2.41], [6.75, 5.16, 1.74], [0.64, 4.56, 2.62], [5.16, 9.98, 10.09], [6.26, 10.46, 2.05], [0.6, 10.65, 3.36], [10.14, 4.09, 11.23], [6.52, 4.52, 4.73], [1.11, 6.09, 11.03], [0.14, 1.38, 11.0], [1.86, 2.2, 1.99], [9.15, 6.59, 1.25], [4.82, 10.35, 4.62], [3.45, 8.01, 1.59], [8.2, 8.32, 2.98], [4.56, 1.88, 11.16]], "O": [[8.06, 0.54, 10.75], [8.13, 8.38, 9.99], [5.41, 2.17, 8.3], [9.02, 4.67, 3.67], [10.52, 8.31, 4.51], [9.41, 9.78, 0.82], [3.35, 10.87, 2.18], [4.47, 10.48, 7.4], [4.33, 7.14, 6.45], [0.82, 2.18, 4.81], [4.49, 4.57, 9.52], [10.99, 4.85, 5.81], [7.26, 9.69, 5.49], [7.32, 0.07, 7.82], [2.05, 3.46, 10.18], [9.75, 10.9, 5.89], [2.95, 4.3, 5.04], [8.07, 7.02, 5.42], [5.12, 4.8, 7.11], [8.37, 2.8, 8.29], [7.8, 5.21, 7.29], [2.64, 9.98, 11.02], [0.41, 8.7, 9.84], [7.33, 5.87, 9.92], [2.28, 8.25, 4.51], [2.2, 8.96, 7.65], [9.07, 10.79, 3.36], [7.16, 3.29, 10.85], [6.51, 7.4, 7.8]]}}, "density": {"method": "The volume that VASP's r²SCAN+rVV10 gave after the learned potential's quench.", "known_error": "It was 4% from the measured density (root mean square) in 45 oxide glasses and dense films.", "g_per_cm3": 9.57}, "thermal_conductivity": {"method": "Calculated by the harmonic theory of Allen and Feldman, in r²SCAN+rVV10 without spin, by our plane-wave PAW DFT code. That relaxed the cell's atoms again at its volume, to 0.003 eV/Å, and found its force constants by perturbation theory, at 500 eV and Γ. They were interpolated to 4×4×4 wavevectors, with the long-ranged forces of the Born charges. A mode's diffusivity sums its couplings to the others by the heat flux, and we gave that sum's delta function a Gaussian's standard deviation of 1.1 meV, which is four spacings of the lower half of the modes. The modes have Bose–Einstein statistics, and the structure is frozen at every temperature. Anharmonicity, the long free paths of sound waves, any electrons' heat and a film's interfaces are left out.", "known_error": "It usually reads low, and it failed its check on films. For about 55 bulk oxide glasses at room temperature, it gave a median 0.8 of the measured value, and 0.65 to 1.1 for eight in ten. About a quarter of those were measured as diffusivities, which we multiplied by our own heat capacities. For 19 oxide and nitride films the median was 0.8 too, but that range was 0.5 to 1.6, and it predicted the changes between one laboratory's films no better than assuming none. In–Zn and In–Ga–Zn oxides read 0.45 to 0.75, and no oxide of Hf or Zr could be checked. Other temperatures are nearly unchecked, and the cold values can be much lower still, as Si₃N₄'s was at 100 K.", "at_300_k_w_per_m_k": 0.704, "along_x_y_and_z_at_300_k_w_per_m_k": [0.726, 0.699, 0.688], "by_temperature_w_per_m_k": {"100 K": 0.375, "150 K": 0.494, "200 K": 0.586, "250 K": 0.655, "300 K": 0.704, "400 K": 0.767, "500 K": 0.801, "600 K": 0.822}}, "dielectric_response": {"method": "Perturbation theory in r²SCAN+rVV10 by our DFT code, on a shifted 2×2×2 mesh, with the ions' part from the harmonic modes at Γ. One soft mode can dominate that part in a cell.", "known_error": "These weren't themselves checked against measurements. In 356 oxide cells both constants were a median 2% above those of a method in VASP, whose static constant erred by about 25% against measured oxides. That one was 1.6 to 1.8 times too high for five of nine films with much La or Zr, and only 0.4 to 0.6 of the four highest measured constants, those of Nb₂O₅, SrTa₂O₆, LaLuO₃ and a bismuth borate.", "electronic_dielectric_constant": 5.58, "static_dielectric_constant": 20.4, "mean_born_charges_e": {"Hf": 4.61, "Lu": 3.61, "N": -3.22, "O": -2.63}}, "notes_on_the_results": {"remarks": ["1 of the 6 melts showed Bragg peaks at first, and ended amorphous only when cooled again, faster."]}, "run_times": ["r²SCAN+rVV10 relaxation, perturbation theory with a field and Allen–Feldman sums in our DFT code (101 atoms): 1,216 s on 16 vCPUs (AMD EPYC)."]}